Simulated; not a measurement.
{"formula": "Ag2ZnAl", "space_group": "Imm2", "property": "electric field gradients and quadrupole couplings", "method": {"name": "r²SCAN", "program": "dft", "known_error": "In our tests on 74 crystals, 83 quadrupole couplings of various elements lay typically 10% from the measured ones, and within 25% four times in five, though small ones can be far off."}, "notes": ["The gradients are for atoms at rest. Vzz is the tensor's principal value of largest size. A coupling is the size of eQVzz/h, for the isotope's tabulated quadrupole moment Q (Stone, IAEA, INDC(NDS)-0833, 2021). A site's number counts its element's sites in the structure's order."], "caution": "Some of these results are doubtful; see the notes after them.", "structure": {"cell": {"a": 3.118, "b": 4.479, "c": 9.053}, "sites": [["Ag", "2a", 0, 0, 0], ["Ag", "2b", 0, 0.5, 0.2362], ["Zn", "2a", 0, 0, 0.4902], ["Al", "2b", 0, 0.5, 0.747]], "relaxed_in": "r²SCAN", "starting_structure": "a calculated one from the Alexandria database"}, "values": {"sites": {"Ag1": {"Vzz_1e21_V_per_m2": 0.45, "asymmetry": 0.8}, "Ag2": {"Vzz_1e21_V_per_m2": 0.94, "asymmetry": 0.04}, "Zn": {"Vzz_1e21_V_per_m2": -0.15, "asymmetry": 0.44, "isotope": "67Zn", "quadrupole_coupling_size_MHz": 0.429, "highest_NQR_line_MHz": 0.124}, "Al": {"Vzz_1e21_V_per_m2": -0.45, "asymmetry": 0.09, "Vzz_axis": "along b", "isotope": "27Al", "quadrupole_coupling_size_MHz": 1.6, "highest_NQR_line_MHz": 0.478}}}, "ground_state": {"method": "r²SCAN", "program": "dft", "energy_above_hull_meV_per_atom": 31, "magnetic_order": "none"}, "notes_on_the_results": {"notes": ["By Löwdin's projections, Al's p orbital along the axis of Vzz holds 1.05 electrons, and the two across it 0.96 each on average. These counts move charge from anions to cations, so they compare only between sites with like neighbours, and to about 0.03 electron. In our tests an imbalance of under 0.2 electron followed the gradient poorly.", "At Ag1, Ag2 and Zn, a coarser mesh of k-points may change the gradient by up to a quarter, or by 0.04 × 10²¹ V/m² where it is small."]}, "run_times": {"this_property": ["r²SCAN single point with electric field gradients, 2 runs (4 atoms): 14 s (6,561 k-points) and 49 s (16,464 k-points) on 16 vCPUs (Intel Xeon).", "r²SCAN single point (4 atoms, 3,456 k-points): 80 s on 4 vCPUs (Intel Xeon).", "Together these used 22 vCPU-minutes."]}}